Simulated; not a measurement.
{"formula": "KC6O3NH2Cl2", "space_group": "P-1", "property": "spin–orbit splittings at the band edges", "method": {"name": "r²SCAN with spin–orbit coupling", "program": "dft", "known_error": "In our tests on 11 semiconductors with no atom heavier than tellurium, r²SCAN's split-off energies were typically 5% under the measured ones (in Carrier and Wei, arXiv:cond-mat/0403409), while its gaps are usually too narrow, and its spin splittings have had only one test against measurement (Sakano et al., arXiv:1205.3005)."}, "notes": ["The bands, and so the gap, were made self-consistent with spin–orbit coupling, with no atom moved.", "The crystal has an inversion, which with time reversal keeps every level twofold, so no band's spins are split.", "Coordinates of k are in the reciprocal axes of the conventional cell.", "The remaining notes are on the crystal's structure and ground state.", "The gap in r²SCAN+rVV10 is typically 20 to 30% too narrow, by our tests."], "structure": {"cell": {"a": 4.321, "b": 6.66, "c": 14.718, "alpha": 88.63, "beta": 81.11, "gamma": 77.17}, "sites": [["K", "2i", 0.1753, 0.2, 0.4474], ["C", "2i", 0.1415, 0.9765, 0.7765], ["C", "2i", 0.1683, 0.0343, 0.8629], ["C", "2i", 0.2543, 0.0741, 0.693], ["C", "2i", 0.3163, 0.1984, 0.8734], ["C", "2i", 0.4188, 0.2339, 0.7097], ["C", "2i", 0.4423, 0.2959, 0.7987], ["O", "2i", 0.2116, 0.0173, 0.6156], ["O", "2i", 0.2809, 0.5346, 0.3474], ["O", "2i", 0.4221, 0.7211, 0.4452], ["N", "2i", 0.4245, 0.6689, 0.364], ["H", "2i", 0.0773, 0.9535, 0.9222], ["H", "2i", 0.4357, 0.5819, 0.1937], ["Cl", "2i", -0.0301, 0.7699, 0.7631], ["Cl", "2i", 0.3469, 0.272, 0.9832]], "relaxed_in": "r²SCAN+rVV10", "starting_structure": "a measured one from the Crystallography Open Database"}, "values": {"r²SCAN_gap_without_the_coupling_eV": 1.51, "r²SCAN_gap_with_the_coupling_eV": 1.51, "valence_top_at": "zone-boundary point k = (0.5, 0, 0.5)", "conduction_bottom_at": "zone-boundary point k = (0.5, 0, 0.5)", "valence_spin_splitting_meV": 0, "valence_spin_splitting_coefficient_α_eV_Å": 0, "conduction_spin_splitting_meV": 0, "conduction_spin_splitting_coefficient_α_eV_Å": 0}, "ground_state": {"method": "r²SCAN+rVV10", "program": "dft", "energy_above_hull_meV_per_atom": 484, "magnetic_order": "none"}, "notes_on_the_results": {"notes": ["Without the coupling, neither edge is a threefold level that lies clear of the other bands, so no split-off energy is given.", "The remaining notes are on the crystal's structure and ground state.", "Its volume ends 7% smaller than in the measured structure from which it began. The calculation leaves out thermal and zero-point expansion."]}, "run_times": {"this_property": ["r²SCAN single point, 2 runs (30 atoms): 8 s (30 k-points) and 19 s (120 k-points) on 16 vCPUs (AMD EPYC).", "r²SCAN single point with band energies, 2 runs (30 atoms, 30 k-points): 10 s (bands at 7 k-points) and 13 s (bands at 78 k-points) on 16 vCPUs (AMD EPYC).", "r²SCAN+SOC single point with band energies (30 atoms, 30 k-points, with a search for the band edges over many further k-points): 39 s on 16 vCPUs (AMD EPYC).", "Together these used 24 vCPU-minutes."]}}